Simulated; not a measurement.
{"formula": "CdGeAs2", "space_group": "I-42d", "property": "the elastic constants, and the bulk, shear and Young's moduli", "method": {"name": "small strains, starting from the crystal as relaxed in BEEF-vdW", "program": "VASP 6.6.1", "run_in": "BEEF-vdW", "as_run": ["VASP strained the relaxed crystal, in BEEF-vdW."], "in_general": "The cell is strained slightly along each independent direction, its atoms are relaxed, and the elastic constants are read from the stresses, in the ground state's own method and magnetic order. The moduli are Hill's means for a dense polycrystal at 0 K. They say how a perfect crystal gives at first, and nothing of when it yields or breaks. Our DFT code, VASP or ABINIT gives the forces and stresses, and our own scripts fit the constants to them. Outside our DFT code they also relax the atoms, and they correct VASP's stress for its cutoff."}, "notes": ["VASP strained the relaxed crystal, in BEEF-vdW."], "structure": {"cell": {"a": 6.107, "c": 11.54}, "sites": [["Cd", "4a", 0, 0, 0], ["Ge", "4b", 0, 0, 0.5], ["As", "8d", 0.278, 0.25, 0.125]], "relaxed_in": "BEEF-vdW", "starting_structure": "a calculated one from the Materials Project"}, "values": {"bulk_modulus_in_GPa": 49, "shear_modulus_in_GPa": 26, "Young's_modulus_in_GPa": 66}, "notes_on_the_results": {"notes": ["Elastic constants in GPa (atoms relaxed under strains of about 1%, x along a and y in the plane of a and b): C₁₁ = 74.4, C₁₂ = 36.1, C₁₃ = 37.9, C₃₃ = 65.7, C₄₄ = 34.9, C₆₆ = 32.4.", "A polycrystal, by Hill's mean: bulk modulus 48.6 GPa, shear modulus 25.7 GPa, Young's modulus 65.6 GPa, Poisson's ratio 0.28."]}, "run_times": {"this_calculation": ["The learned potential PET-OMat, finite-difference Hessian to precondition DFT's relaxation, 4 runs (8 atoms): 11 to 12 s each on 4 vCPUs (AMD EPYC), summing to 47 s.", "VASP, BEEF-vdW relaxation in a fixed cell for the elastic constants, 4 runs (8 atoms, 11×11×11 k-mesh): from 13 min (3 steps) to 27 min (2 steps) on 16 vCPUs, summing to 76 min.", "Together these used 20 vCPU-hours."]}}